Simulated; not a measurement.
{"formula": "RbInUBr6", "space_group": "P-31c", "property": "effective masses", "method": {"name": "r²SCAN+U without spin–orbit coupling or phonons, as the bare bands' conductivity masses, averaged over each edge's carriers at 300 K", "program": "The DFT code and BoltzTraP2 26.3.1"}, "notes": ["A carrier's mass is the harmonic mean over directions.", "The distance to the next band is the least at one k-point, among the states within 0.1 eV of the edge.", "A density-of-states mass is that of one band with both spins which would hold as many carriers.", "The moments are held in their order, which a real crystal may have lost at 300 K. Another order, even of nearly the same energy, can halve or double a heavy mass.", "Values are capped at 50 mₑ. A heavier mass is only rough, and the interpolation's noise can make it far too light.", "These masses can depend strongly on the U, and with the same U two codes differed by a quarter in one of our tests. Real carriers in such a crystal may hop as small polarons, which are left out.", "In reality an actinide's 5f bands are much changed by spin–orbit coupling and by correlation, which are left out, so the figures for any edge that is made of them are only a rough guide.", "Coordinates of k are in the reciprocal axes of the conventional cell.", "The remaining notes are on the crystal's structure and ground state.", "The ground state's moments on uranium are the spins alone, without the orbital moments that spin–orbit coupling brings. The real moments on uranium, and their order, may be quite different, or they may vanish.", "In our tests on UO₂, CeO₂ and CeF₃, the gap in r²SCAN+U was about 1 to 3 eV too narrow (against the measured gaps in Chen and Kaltsoyannis, J. Phys. Chem. C 126, 11426, 2022; Lukens et al., Chemical Science, 2023; and Itoh et al., Journal of Luminescence, 2009).", "With spin–orbit coupling a gap in r²SCAN+U is usually too narrow, so it needn't be nearer the real one than the gap without.", "r²SCAN+U can choose the wrong magnetic order, or give one to a crystal that really has none."], "caution": "Some of these results are doubtful; see the notes after them.", "structure": {"cell": {"a": 8.071, "c": 13.545}, "sites": [["Rb", "2b", 0, 0, 0], ["In", "2c", "1/3", "2/3", 0.25], ["U", "2d", "2/3", "1/3", 0.25], ["Br", "12i", 0.0442, 0.3901, 0.6309]], "relaxed_in": "r²SCAN+U (U = 1 eV on uranium)", "starting_structure": "a calculated one from the Alexandria database"}, "values": {"electron_mass_mₑ": "over 50", "electron_masses_by_direction_mₑ": {"in the ab plane": "over 50", "along c": "over 50"}, "electron_density_of_states_mass_mₑ": 14, "effective_density_of_conduction_states_at_300_K_per_cm3": 1.3e+21, "conduction_bottom_at": "near k = (0.34, 0.33, 0.09)", "distance_to_the_next_conduction_band_of_its_spin_eV": 0.0, "distance_to_the_conduction_bottom_of_the_other_spin_eV": 0.99, "hole_mass_mₑ": 4.6, "hole_masses_by_direction_mₑ": {"in the ab plane": 3.2, "along c": 38}, "hole_density_of_states_mass_mₑ": 3.3, "effective_density_of_valence_states_at_300_K_per_cm3": 1.5e+20, "valence_top_at": "Γ", "distance_to_the_next_valence_band_of_its_spin_eV": 0.0, "distance_to_the_valence_top_of_the_other_spin_eV": 0.22}, "ground_state": {"method": "r²SCAN+U", "program": "dft", "energy_above_hull_meV_per_atom": 65, "magnetic_order": "ferromagnetic", "kind_of_order_is_decided_in_this_method": false}, "notes_on_the_results": {"notes": ["Electrons, whose edge lies at a point near k = (0.34, 0.33, 0.09): 84 mₑ in the ab plane and 82 along c, with a harmonic mean of 84. Their density-of-states mass, that of one band with both spins which would hold as many carriers as all their valleys do, is 13.9 mₑ. At the edge's own wavevector, the next band of its spin lies 0.04 eV higher. Among the states within 0.1 eV of the edge, that vertical distance falls to zero. The other spin's edge lies about 0.99 eV higher.", "The gap of these bands, 1.40 eV, is well under HSE06's, 2.52, so their edges may be other states than the real ones, or have other shapes.", "The remaining notes are on the crystal's structure and ground state.", "The magnetic order is undecided, since the lowest states are too close to rank with confidence. The spins lie 8.1 Å or more apart and hardly couple, so they would be paramagnetic at all but the lowest temperatures."], "on_the_method": {"known_error": "We have no test on magnets or on bands as narrow as its electrons' and holes', whose masses depend strongly on the functional and the U, and whose real carriers often hop as small polarons."}}, "run_times": {"this_property": ["r²SCAN+U single point with band energies, 5 runs (18 atoms, 75 k-points, spin-polarised): from 41 s (bands at 1 k-point) to 4.5 min (bands at 320 k-points) on 16 vCPUs, summing to 9.6 min.", "BoltzTraP2, band interpolation and Boltzmann transport (18 atoms, 11 bands, 69 irreducible k-points): 3 s on 4 vCPUs (AMD EPYC).", "Together these used 2.6 vCPU-hours."]}}